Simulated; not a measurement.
{"formula": "YPdPtAu", "space_group": "Pmmm", "property": "Bader charges", "method": {"name": "r²SCAN, with Bader's analysis of the density", "program": "our DFT code", "known_error": "In our tests on over 100 crystals, our DFT code's and VASP's mean charges of an element differed by 0.01 e in the median, and by about 0.3 e at most, in perchlorates, where our DFT code's match a calculation with all the electrons."}, "notes": ["A Bader charge is not an oxidation state: in a salt it's usually smaller, and in an alloy it also counts how the atoms share the space.", "Our own script averages the atoms' charges, and gives any maximum of the density on a bond between two like atoms of a non-metal or metalloid to those atoms.", "Electrons between the atoms, as in an electride, count as an atom's unless the density has a maximum there.", "The values leave out spin–orbit coupling."], "values": {"mean_charges_e": {"Y": 1.8, "Pd": -0.4, "Pt": -0.81, "Au": -0.59}, "mean_basin_volumes_Å3": {"Y": 12.8, "Pd": 17.7, "Pt": 20.7, "Au": 20.0}}, "structure": {"cell": {"a": 4.004, "b": 4.199, "c": 4.234}, "sites": [["Y", "1a", 0, 0, 0], ["Pd", "1f", 0.5, 0.5, 0], ["Pt", "1d", 0.5, 0, 0.5], ["Au", "1g", 0, 0.5, 0.5]], "relaxed_in": "r²SCAN", "starting_structure": "a calculated one from the Alexandria database"}, "ground_state": {"method": "r²SCAN", "program": "our DFT code", "energy_above_hull_meV_per_atom": 0, "magnetic_order": "none"}, "run_times": {"this_property": ["Our DFT code, r²SCAN single point with Bader charges (4 atoms, 2,904 k-points): 29 s on 4 vCPUs (AMD EPYC)."]}}